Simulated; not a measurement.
{"formula": "Sr2FeHfO6", "space_group": "P4/mmm", "property": "magnetocrystalline anisotropy and orbital moments", "method": {"name": "r²SCAN with spin–orbit coupling, by second variation with a local stand-in for r²SCAN's exchange–correlation kernel in the spins' response", "program": "dft", "known_error": "On 20 ferromagnetic metals in our tests, given their measured structures and orders, it had the measured easy direction for 15 and the anisotropy constant within a factor of two for 10, but another order can reverse its sign."}, "notes": ["These values belong to the calculated collinear order, which may well not be the real one, and another order would have others.", "The finest k-mesh has 3,240 points, with 80 empty bands and a smearing of 0.1 eV.", "An element's sites are numbered as they come in the structure.", "The remaining notes are on the crystal's structure and ground state.", "r²SCAN+U can choose the wrong magnetic order, or give one to a crystal that really has none."], "caution": "The crystal's structure or ground state is in some doubt; see the notes after the results.", "structure": {"cell": {"a": 4.037, "c": 7.838}, "sites": [["Sr", "2g", 0, 0, 0.2326], ["Fe", "1c", 0.5, 0.5, 0], ["Hf", "1d", 0.5, 0.5, 0.5], ["O", "2e", 0, 0.5, 0.5], ["O", "2f", 0, 0.5, 0], ["O", "2h", 0.5, 0.5, 0.236]], "relaxed_in": "r²SCAN+U (U = 2.5 eV on Fe)", "starting_structure": "a calculated one from the Alexandria database"}, "values": {"anisotropy_constant_MJ_per_m3": null}, "ground_state": {"method": "r²SCAN+U", "program": "dft", "energy_above_hull_meV_per_atom": 45, "magnetic_order": "ferromagnetic"}, "notes_on_the_results": {"notes": ["None of the figures below is given as a value, since it is an oxide or a halide that comes out as a metal, which is often false and then spoils the anisotropy.", "Spin–orbit coupling is added to the collinear state by second variation. In r²SCAN the spin moments within atomic spheres are Fe 3.19, O2 0.11, O3 0.07 μB. This calculation leaves out the U, so its moments and gap differ from the ground state's. The net spin moment gives μ₀M = 0.36 T.", "The spins come out lying in the plane at right angles to c. Along c they cost 0.102 meV per magnetic atom more, so K = −0.128 MJ/m³, to within about 0.017 from the k-points and their smearing.", "Orbital moments within atomic spheres, in second variation, with the spins along c and then along a, and positive where parallel to the atom's spin: Fe 0.019 and 0.005; O2 0.003 and 0.001; O3 0.000 and 0.002 μB.", "The remaining notes are on the crystal's structure and ground state.", "The Fe ions lie on a symmetry axis and, by a rough count from the net moment, may have their d level partly filled, and no run started from a Jahn–Teller distortion that alternates from ion to ion. So r²SCAN+U could have missed a gap that needs such a distortion, or an order of the orbitals or charges.", "The crystal comes out as a metal with its U, which suits insulators: a U favours moments, and an order of charges or orbitals that would open a gap can be missed."]}, "run_times": {"this_property": ["r²SCAN single point with force-theorem magnetic anisotropy, 2 runs (10 atoms, 405 k-points, spin-polarised): 26 s and 1.7 min (3,240-point k-mesh for the non-self-consistent bands) on 16 vCPUs (Intel Xeon).", "pymatgen, Ewald sums of magnetic dipoles: 1 s on 4 vCPUs (AMD EPYC).", "Together these used 34 vCPU-minutes."]}}